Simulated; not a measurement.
{"material": "amorphous SiO₂/largely crystalline HfO₂ with an oxide layer of Pr", "family": "dipole layers between amorphous silica and largely crystalline hafnia", "design": {"dopant": "Pr", "codopant": null, "share": 50}, "added_cations_1e14_per_cm2": {"Pr": 7.26}, "method": "Learned potentials made this structure. NEP89 quenched the two films, and PET-MAD relaxed them, and then, with every mass set to 25 u, melted the middle of the stack at 5000 K, held it at 3200 K for 4.5 ps, cooled it to 1400 K in 9 ps and then to 100 K, and relaxed it. r²SCAN in our DFT code at 500 eV (PAW, Γ point, dipole correction) then relaxed it for up to 12 steps, towards 0.12 eV/Å. Atoms tagged 0 stayed where the potentials put them, and those tagged 2 moved as one body. The undoped stacks' and crystalline oxides' values were calculated beforehand in our DFT code, with the same PAW files. A threshold shift is the vacuum step of a blank, which is the same stack with a layer of HfO₂, less this stack's. The learned potential is poor for open 4f shells, so it melted La in place of Pr, and only the DFT relaxation tells the two apart. There Pr is trivalent, with its 4f electrons held in the core, so their levels are left out of the gap.", "check_against_measurements": "This method missed its check: for six elements, differences between mean shifts were 0.32 V off, where 0.25 was allowed and predicting no change gives 0.44. That supports a large change's direction, and not its size. The other quantities are unchecked. No measured shift was compared for Pr.", "limits": "There is no silicon channel, gate metal or fixed charge, and the layer was put at the interface by hand. The potentials have no explicit long-range electrostatics. PET-MAD's energies favour large dipoles more than r²SCAN's do, so it probably exaggerates differences between layers. The slab's free faces can set its gap. The melt's height is fixed by an assumed volume for each oxide, which the added thickness mostly repeats.", "note": "This is one small glass. Its step scatters from glass to glass by 0.6 to 1.2 V, depending on the layer, so only the mean of many is a prediction. A state's shares are as our DFT code divides it among the atoms, and another division would give other shares.", "caution": "Some of these results are doubtful; see the notes after them.", "zero_of_the_shifts": "The blank only adds HfO₂ to HfO₂, which should shift nothing, yet its vacuum step lies 0.26 ± 0.05 V from that of the stack with no layer, for an unknown cause. So the zero of these shifts is unsure by about that much, and those from the blank were mostly more negative than the measured ones.", "threshold_shift_of_all_cells_V": {"mean": -0.682, "standard_error": 0.071, "cells": 128, "mean_from_the_stack_with_no_layer": -0.417}, "r2SCAN": {"vacuum_step_hafnia_less_silica_eV": -1.931, "slab_gap_eV": 3.46, "highest_filled_state_shares": {"O": 0.95, "Si": 0.03, "Hf": 0.0, "Pr": 0.02}, "lowest_empty_state_shares": {"O": 0.39, "Si": 0.0, "Hf": 0.6, "Pr": 0.01}, "threshold_shift_V": 0.932, "largest_force_left_eV_per_angstrom": 0.098, "dopants": {"Pr": {"effective_coordination_number": 4.98, "oxygen_bond_angstrom": 2.374, "share_of_its_oxygens_on_Si": 0.45, "share_of_its_oxygens_on_Hf": 0.61}}, "Si_O_Si_bridges": 40, "oxygens_on_one_Si": 16, "O_O_bonds": 0}, "structure_from_the_learned_potentials": {"cell_angstrom": [10.5, 10.5, 30.0], "elements": "O O Si Si Si Si O Si O O O Si O O O O O O O O Si Si Si Si O O O O O O O Si O O O O O O Si O Si O O O Si Si Si Si O O Si Si Si O O O Si O O O O O O Si Si Si O O O O O O Hf O O O Hf O Hf O O Hf Hf O Hf O O O O Hf O Hf Hf O O O O O O O O O O O O O O O O Hf O O Hf Hf O Hf O O O O Hf Hf Hf O Hf Hf Hf Hf O O O O O O Hf O O O O Hf Hf O O Hf Pr O O Pr Pr Pr O Pr O O Pr O Pr O O O O O Pr O", "tags": "01000011111001110101001001000010001001101101101111101111101100010011000011211122222122212221112211222121211111121222211212121221121122211211212111111111111111111111", "positions_angstrom": [[1.488, 1.186, 7.13], [3.736, 1.409, 10.2], [5.208, 3.607, 6.474], [2.001, 6.512, 8.695], [0.108, 1.765, 7.824], [2.524, 10.424, 6.904], [0.991, 3.244, 11.52], [0.171, 9.786, 12.008], [4.682, 9.757, 12.6], [6.576, 6.781, 13.152], [8.917, 2.642, 11.117], [10.142, 4.735, 8.124], [2.964, 9.984, 8.423], [9.753, 9.404, 10.692], [4.673, 9.302, 10.041], [10.085, 9.253, 13.408], [0.076, 7.246, 5.33], [0.679, 6.964, 15.108], [6.92, 10.474, 6.342], [7.954, 6.77, 18.943], [5.449, 0.636, 6.676], [6.545, 5.991, 6.616], [7.679, 5.619, 13.103], [3.738, 6.014, 6.339], [5.057, 3.62, 8.09], [5.923, 1.608, 12.341], [7.717, 6.801, 5.86], [5.443, 2.107, 5.997], [2.614, 6.814, 5.506], [1.752, 9.341, 5.972], [2.291, 6.978, 10.196], [5.653, 4.68, 9.154], [9.348, 0.839, 7.315], [1.266, 7.563, 7.699], [6.704, 3.65, 9.95], [9.539, 5.99, 7.304], [3.376, 6.123, 7.924], [3.428, 7.513, 12.447], [1.66, 3.919, 12.828], [9.103, 8.836, 6.445], [5.4, 2.599, 17.918], [0.248, 1.748, 9.443], [10.342, 3.314, 7.344], [0.131, 0.917, 12.031], [6.208, 0.044, 12.478], [9.23, 7.217, 6.26], [3.198, 9.119, 12.882], [8.196, 3.949, 10.512], [4.77, 5.239, 10.34], [9.118, 4.497, 9.334], [10.446, 2.111, 10.99], [4.172, 0.146, 9.301], [2.277, 6.592, 11.757], [7.115, 9.981, 11.186], [9.048, 6.346, 13.687], [0.82, 6.844, 12.401], [0.163, 6.252, 13.77], [7.96, 9.428, 8.54], [1.842, 9.531, 12.016], [7.76, 7.63, 10.375], [6.523, 4.466, 6.048], [3.907, 4.44, 5.911], [3.986, 0.092, 6.156], [8.187, 9.146, 10.178], [1.427, 7.761, 6.082], [8.323, 10.082, 7.113], [6.236, 1.322, 18.498], [2.682, 2.949, 13.619], [5.176, 6.732, 6.149], [1.083, 5.178, 8.735], [6.45, 5.825, 8.266], [5.37, 0.556, 8.296], [7.392, 1.113, 20.413], [3.63, 0.223, 18.86], [7.536, 4.266, 22.847], [6.95, 10.136, 13.83], [9.391, 9.831, 18.431], [9.324, 5.858, 21.049], [7.537, 8.047, 24.226], [0.542, 6.801, 22.645], [4.037, 4.272, 22.857], [5.787, 5.383, 23.131], [4.035, 8.05, 24.232], [9.334, 0.547, 20.934], [5.787, 0.139, 23.139], [0.537, 4.271, 22.857], [9.286, 1.501, 24.619], [5.627, 0.487, 21.043], [2.286, 1.506, 24.626], [4.036, 2.802, 24.25], [5.787, 1.503, 24.617], [0.638, 6.777, 20.561], [7.222, 7.332, 20.627], [1.89, 3.373, 17.537], [2.287, 9.198, 24.663], [2.287, 3.951, 24.67], [9.423, 3.878, 16.803], [2.308, 8.031, 20.582], [9.283, 3.947, 24.668], [0.54, 9.525, 22.847], [4.029, 1.553, 22.664], [0.016, 8.331, 19.363], [2.285, 6.756, 24.61], [4.34, 2.983, 19.126], [7.535, 1.549, 22.661], [9.197, 8.855, 16.713], [4.536, 2.287, 16.558], [5.887, 5.844, 20.933], [7.306, 4.348, 14.058], [7.66, 4.341, 15.998], [3.251, 4.949, 15.682], [4.025, 6.801, 22.646], [2.882, 3.07, 15.758], [0.539, 8.049, 24.231], [5.789, 9.194, 24.658], [2.287, 0.144, 23.144], [7.537, 9.521, 22.84], [1.562, 8.635, 17.168], [3.741, 8.119, 18.487], [4.035, 9.526, 22.847], [2.155, 9.31, 19.009], [0.536, 2.802, 24.251], [3.872, 1.424, 20.439], [9.288, 6.751, 24.598], [0.612, 1.537, 20.569], [9.287, 5.382, 23.13], [2.286, 5.388, 23.135], [4.052, 6.905, 20.316], [2.844, 9.12, 14.457], [5.79, 3.948, 24.669], [10.331, 2.922, 19.367], [2.212, 0.242, 20.985], [5.785, 6.754, 24.597], [0.538, 1.553, 22.664], [7.537, 2.8, 24.247], [2.309, 5.525, 21.005], [9.036, 1.021, 17.417], [9.285, 9.192, 24.656], [0.712, 0.462, 18.742], [0.068, 2.279, 17.382], [9.288, 0.138, 23.14], [1.187, 1.655, 15.808], [7.535, 6.795, 22.643], [2.434, 4.31, 19.238], [5.598, 7.541, 10.898], [7.317, 2.997, 20.322], [5.556, 8.299, 20.288], [8.449, 4.476, 19.318], [7.424, 8.288, 14.9], [5.606, 9.489, 18.171], [6.465, 3.786, 17.504], [10.092, 6.732, 17.19], [2.647, 5.045, 12.122], [7.702, 9.658, 19.43], [3.464, 7.184, 16.243], [0.755, 5.588, 18.923], [4.453, 2.951, 11.536], [0.574, 4.648, 13.786], [8.005, 5.066, 11.64], [3.792, 5.627, 18.798], [7.96, 6.168, 16.247], [2.284, 2.768, 20.59], [0.768, 9.819, 15.279], [5.514, 8.232, 16.215]]}, "structure_after_r2SCAN": {"cell_angstrom": [10.5, 10.5, 30.0], "elements": "O O Si Si Si Si O Si O O O Si O O O O O O O O Si Si Si Si O O O O O O O Si O O O O O O Si O Si O O O Si Si Si Si O O Si Si Si O O O Si O O O O O O Si Si Si O O O O O O Hf O O O Hf O Hf O O Hf Hf O Hf O O O O Hf O Hf Hf O O O O O O O O O O O O O O O O Hf O O Hf Hf O Hf O O O O Hf Hf Hf O Hf Hf Hf Hf O O O O O O Hf O O O O Hf Hf O O Hf Pr O O Pr Pr Pr O Pr O O Pr O Pr O O O O O Pr O", "tags": "01000011111001110101001001000010001001101101101111101111101100010011000011211122222122212221112211222121211111121222211212121221121122211211212111111111111111111111", "positions_angstrom": [[1.488, 1.186, 7.13], [3.68, 1.423, 10.148], [5.208, 3.607, 6.474], [2.001, 6.512, 8.695], [0.108, 1.765, 7.824], [2.524, 10.424, 6.904], [0.93, 3.254, 11.499], [0.164, 9.774, 11.976], [4.705, 9.736, 12.614], [6.603, 6.851, 13.089], [8.875, 2.617, 11.114], [10.142, 4.735, 8.124], [2.964, 9.984, 8.423], [9.758, 9.379, 10.667], [4.657, 9.331, 10.078], [10.076, 9.243, 13.376], [0.076, 7.246, 5.33], [0.698, 6.983, 15.097], [6.92, 10.474, 6.342], [7.922, 6.879, 18.799], [5.449, 0.636, 6.676], [6.545, 5.991, 6.616], [7.697, 5.671, 13.058], [3.738, 6.014, 6.339], [5.057, 3.62, 8.09], [5.875, 1.628, 12.245], [7.717, 6.801, 5.86], [5.443, 2.107, 5.997], [2.614, 6.814, 5.506], [1.752, 9.341, 5.972], [2.291, 7.022, 10.181], [5.653, 4.68, 9.154], [9.348, 0.839, 7.315], [1.266, 7.563, 7.699], [6.69, 3.658, 9.963], [9.539, 5.99, 7.304], [3.376, 6.123, 7.924], [3.434, 7.514, 12.439], [1.638, 3.943, 12.767], [9.103, 8.836, 6.445], [5.364, 2.816, 17.863], [0.228, 1.733, 9.443], [10.342, 3.314, 7.344], [0.118, 0.905, 12.02], [6.206, 0.084, 12.428], [9.23, 7.217, 6.26], [3.207, 9.13, 12.846], [8.189, 3.943, 10.507], [4.771, 5.257, 10.338], [9.119, 4.478, 9.33], [10.406, 2.098, 10.979], [4.172, 0.146, 9.301], [2.276, 6.616, 11.73], [7.114, 9.956, 11.167], [9.064, 6.378, 13.661], [0.827, 6.873, 12.386], [0.176, 6.282, 13.756], [7.96, 9.428, 8.54], [1.846, 9.542, 11.992], [7.761, 7.609, 10.35], [6.523, 4.466, 6.048], [3.907, 4.44, 5.911], [3.986, 0.092, 6.156], [8.184, 9.125, 10.164], [1.427, 7.761, 6.082], [8.323, 10.082, 7.113], [6.157, 1.5, 18.412], [2.7, 2.997, 13.539], [5.176, 6.732, 6.149], [1.083, 5.178, 8.735], [6.45, 5.825, 8.266], [5.37, 0.556, 8.296], [7.306, 1.29, 20.297], [3.544, 0.408, 18.754], [7.434, 4.482, 22.749], [6.982, 10.272, 13.782], [9.317, 10.045, 18.282], [9.199, 6.064, 20.947], [7.435, 8.263, 24.128], [0.439, 7.016, 22.547], [3.934, 4.487, 22.759], [5.685, 5.598, 23.033], [3.932, 8.266, 24.134], [9.253, 0.737, 20.83], [5.685, 0.354, 23.041], [0.434, 4.486, 22.759], [9.184, 1.717, 24.521], [5.537, 0.673, 20.946], [2.183, 1.722, 24.528], [3.934, 3.018, 24.152], [5.684, 1.719, 24.519], [0.538, 6.983, 20.455], [7.159, 7.397, 20.487], [1.845, 3.621, 17.397], [2.184, 9.414, 24.565], [2.184, 4.166, 24.572], [9.39, 4.088, 16.772], [2.216, 8.212, 20.48], [9.181, 4.162, 24.57], [0.437, 9.74, 22.749], [3.927, 1.768, 22.566], [-0.073, 8.524, 19.243], [2.183, 6.971, 24.512], [4.28, 3.177, 19.055], [7.433, 1.764, 22.563], [9.15, 9.079, 16.553], [4.522, 2.538, 16.487], [5.774, 5.994, 20.842], [7.274, 4.419, 14.012], [7.622, 4.483, 15.939], [3.297, 5.135, 15.523], [3.922, 7.016, 22.548], [2.879, 3.288, 15.663], [0.436, 8.264, 24.133], [5.686, 9.41, 24.56], [2.184, 0.36, 23.046], [7.434, 9.737, 22.742], [1.48, 8.798, 17.063], [3.654, 8.292, 18.398], [3.933, 9.741, 22.749], [2.08, 9.488, 18.907], [0.434, 3.017, 24.153], [3.797, 1.608, 20.332], [9.186, 6.967, 24.5], [0.541, 1.704, 20.469], [9.184, 5.598, 23.032], [2.184, 5.604, 23.037], [3.968, 7.091, 20.2], [2.818, 9.153, 14.421], [5.687, 4.164, 24.571], [10.364, 3.14, 19.268], [2.127, 0.422, 20.888], [5.682, 6.97, 24.499], [0.436, 1.769, 22.566], [7.434, 3.015, 24.149], [2.194, 5.714, 20.913], [8.972, 1.276, 17.367], [9.183, 9.407, 24.558], [0.657, 0.653, 18.63], [0.058, 2.468, 17.272], [9.186, 0.354, 23.042], [1.151, 1.788, 15.725], [7.433, 7.01, 22.545], [2.317, 4.484, 19.163], [5.601, 7.534, 10.894], [7.282, 3.164, 20.224], [5.522, 8.431, 20.144], [8.484, 4.601, 19.181], [7.385, 8.378, 14.817], [5.52, 9.675, 18.089], [6.472, 3.982, 17.504], [10.008, 6.948, 17.113], [2.617, 5.054, 12.036], [7.629, 9.858, 19.255], [3.39, 7.385, 16.161], [0.638, 5.788, 18.838], [4.381, 2.988, 11.47], [0.592, 4.675, 13.765], [8.044, 5.089, 11.615], [3.674, 5.797, 18.709], [7.909, 6.31, 16.135], [2.215, 2.935, 20.502], [0.756, 9.984, 15.18], [5.486, 8.424, 16.145]]}, "notes_on_the_results": {"known_limit": "Where our DFT code holds a lanthanide's 4f shell in the core, it uses pslibrary's PAW files with an added f projector. That projector was set by agreement with VASP, so a repeat in VASP isn't wholly independent. "}, "run_times": ["melt and quench of 2 cells with the learned potential PET-MAD, 64 runs (164 atoms): 1,977 to 4,476 s each on 4 vCPUs (AMD EPYC, Intel Xeon).", "r²SCAN relaxation in our DFT code, 128 runs (164 atoms): 141 to 1,120 s each on 16 vCPUs (AMD EPYC, Intel Xeon).", "HSE06 single point in our DFT code, 4 runs (164 atoms): 504 to 854 s each on 16 vCPUs (AMD EPYC, Intel Xeon)."]}